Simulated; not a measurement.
{"material": "amorphous SiO₂/largely crystalline HfO₂ with an oxide layer of 50% Gd and 50% P", "family": "dipole layers between amorphous silica and largely crystalline hafnia", "design": {"dopant": "P", "codopant": "Gd", "share": 50}, "added_cations_1e14_per_cm2": {"Gd": 3.63, "P": 3.63}, "method": "Learned potentials made this structure. NEP89 quenched the two films, and PET-MAD relaxed them, and then, with every mass set to 25 u, melted the middle of the stack at 5000 K, held it at 3200 K for 4.5 ps, cooled it to 1400 K in 9 ps and then to 100 K, and relaxed it. r²SCAN in VASP at 420 eV (PAW, Γ point, dipole correction) then relaxed it for up to 12 steps, towards 0.12 eV/Å. Atoms tagged 0 stayed where the potentials put them, and those tagged 2 moved as one body. A threshold shift is the vacuum step of a blank, which is the same stack with a layer of HfO₂, less this stack's. The learned potential is poor for open 4f shells, so it melted Y in place of Gd, and only the DFT relaxation tells the two apart. There Gd is trivalent, with its 4f electrons held in the core, so their levels are left out of the gap. In trials with P alone, no chain of bonds joined the silica to the hafnia in 3 of 16 cells. The shift of such a cell is that of two separate faces with the oxide between them, and not of a bonded gate stack. Our DFT code has no PAW file of Eu, Gd or Yb with 4f in the core, so VASP calculated these cells. The undoped ones are our DFT code's.", "check_against_measurements": "This method missed its check: for six elements, differences between mean shifts were 0.32 V off, where 0.25 was allowed and predicting no change gives 0.44. That supports a large change's direction, and not its size. The other quantities are unchecked. Measured with Gd alone, in other stacks: about −0.35 V from a cap of unknown dose, though +0.11 V without the gate's silicon overlayer (Caraveo-Frescas et al., Applied Physics Letters, 2012). No measured shift was compared for P.", "limits": "There is no silicon channel, gate metal or fixed charge, and the layer was put at the interface by hand. The potentials have no explicit long-range electrostatics. PET-MAD's energies favour large dipoles more than r²SCAN's do, so it probably exaggerates differences between layers. The slab's free faces can set its gap. The melt's height is fixed by an assumed volume for each oxide, which the added thickness mostly repeats.", "note": "This is one small glass. Its step scatters from glass to glass by 0.6 to 1.2 V, depending on the layer, so only the mean of many is a prediction. A state's shares are of its weight inside VASP's PAW spheres, and another division would give other shares.", "zero_of_the_shifts": "The blank only adds HfO₂ to HfO₂, which should shift nothing, yet its vacuum step lies 0.26 ± 0.05 V from that of the stack with no layer, for an unknown cause. So the zero of these shifts is unsure by about that much, and those from the blank were mostly more negative than the measured ones.", "threshold_shift_of_all_cells_V": {"mean": -0.364, "standard_error": 0.089, "cells": 127, "mean_from_the_stack_with_no_layer": -0.092}, "r2SCAN": {"vacuum_step_hafnia_less_silica_eV": -1.069, "slab_gap_eV": 4.051, "highest_filled_state_shares": {"O": 0.95, "Si": 0.02, "Hf": 0.0, "P": 0.0, "Gd": 0.02}, "lowest_empty_state_shares": {"O": 0.17, "Si": 0.0, "Hf": 0.82, "P": 0.0, "Gd": 0.01}, "threshold_shift_V": 0.015, "largest_force_left_eV_per_angstrom": 0.115, "dopants": {"Gd": {"effective_coordination_number": 5.69, "oxygen_bond_angstrom": 2.311, "share_of_its_oxygens_on_Si": 0.2, "share_of_its_oxygens_on_Hf": 0.55}, "P": {"effective_coordination_number": 3.95, "oxygen_bond_angstrom": 1.536, "share_of_its_oxygens_on_Si": 0.19, "share_of_its_oxygens_on_Hf": 0.5}}, "Si_O_Si_bridges": 45, "oxygens_on_one_Si": 6, "O_O_bonds": 0}, "structure_from_the_learned_potentials": {"cell_angstrom": [10.5, 10.5, 30.0], "elements": "O Si O O O Si Si Si Si O O Si O O Si O O Si O O O Si O O O O O Si Si Si O O O O O Si O Si O Si O O O Si Si O O O Si Si O O Si O Si O O O O O O Si O O Si O O O O O O Si Hf O O Hf O Hf O Hf O O Hf O Hf O O O O O Hf Hf Hf O O Hf O O O Hf O Hf O Hf O O O O Hf Hf Hf Hf O Hf O O O Hf O O O O O Hf O Hf O O O O Hf O O O O Hf O O O O O Hf O O P O O Gd P Gd O P P Gd O O O O O Gd O O O O O O O O", "tags": "000101101000011110101101111000110100010111000001100111101000011001010111222211211122221111112221221122221111221112222112212122111112211121222211111111111111111111111111", "positions_angstrom": [[9.705, 2.914, 5.417], [5.353, 4.503, 6.828], [2.316, 9.972, 5.942], [6.233, 3.602, 10.627], [0.91, 6.389, 7.758], [9.169, 6.234, 11.97], [6.228, 9.252, 11.328], [0.956, 6.766, 6.159], [1.52, 7.154, 11.772], [6.154, 0.969, 8.024], [7.594, 1.298, 5.855], [10.492, 2.656, 8.568], [0.578, 3.699, 7.472], [7.426, 8.661, 10.376], [4.992, 2.674, 11.126], [1.487, 7.252, 10.148], [2.241, 10.204, 10.38], [9.18, 1.547, 6.194], [5.293, 9.97, 10.208], [6.654, 5.392, 6.449], [1.172, 3.532, 11.751], [2.361, 10.058, 12.01], [1.204, 1.643, 8.946], [0.991, 0.3, 12.672], [7.879, 6.783, 12.804], [5.456, 2.163, 12.54], [9.284, 4.628, 12.142], [7.882, 5.614, 7.454], [3.874, 9.891, 6.479], [2.011, 6.292, 8.944], [0.037, 6.962, 12.423], [6.37, 6.257, 10.064], [5.508, 2.968, 6.311], [2.397, 5.824, 12.121], [10.183, 0.298, 5.844], [0.75, 9.684, 6.407], [4.953, 0.424, 5.776], [7.66, 7.214, 9.717], [9.308, 1.839, 7.792], [2.379, 4.465, 11.226], [10.185, 10.49, 10.422], [3.756, 3.71, 11.559], [0.666, 5.363, 5.335], [6.073, 1.426, 6.458], [3.725, 6.947, 6.641], [9.153, 5.271, 6.61], [5.13, 4.514, 8.449], [2.228, 4.838, 9.65], [10.081, 3.403, 11.458], [10.303, 4.247, 6.151], [4.221, 5.457, 6.184], [9.902, 3.401, 9.858], [0.993, 0.08, 9.402], [9.09, 10.124, 12.97], [6.32, 4.724, 9.519], [3.804, 10.355, 8.043], [9.559, 2.01, 12.058], [2.442, 7.147, 5.705], [4.506, 8.368, 6.404], [0.769, 9.697, 8.041], [0.193, 8.203, 5.942], [7.692, 10.4, 13.77], [6.662, 10.241, 12.517], [7.91, 7.113, 8.105], [4.909, 0.551, 8.992], [2.199, 8.469, 12.355], [7.689, 4.542, 8.675], [4.429, 1.83, 9.861], [3.37, 6.848, 8.237], [3.419, 0.247, 12.928], [8.976, 6.579, 10.409], [10.022, 0.462, 11.982], [0.884, 6.574, 24.226], [0.875, 2.572, 22.658], [0.883, 5.097, 22.842], [4.381, 1.32, 24.238], [8.077, 4.004, 18.848], [0.644, 7.83, 20.455], [2.633, 5.423, 24.658], [1.287, 2.369, 20.5], [4.47, 1.203, 17.602], [8.53, 1.151, 19.479], [6.131, 3.983, 23.132], [6.133, 0.172, 24.665], [0.88, 1.317, 24.238], [7.879, 10.35, 22.844], [1.068, 6.119, 19.433], [2.628, 3.86, 21.021], [0.432, 3.164, 18.88], [2.418, 8.76, 20.892], [3.573, 2.878, 16.843], [2.892, 0.262, 18.588], [7.882, 6.573, 24.229], [4.378, 7.82, 22.651], [0.881, 10.352, 22.837], [6.587, 4.315, 17.32], [2.63, 2.614, 24.612], [7.877, 2.573, 22.652], [9.627, 9.113, 21.026], [8.022, 8.204, 20.304], [6.134, 7.863, 24.606], [7.881, 1.321, 24.236], [4.382, 10.348, 22.849], [2.631, 3.981, 23.136], [9.664, 3.706, 21.025], [3.159, 1.708, 19.996], [2.0, 1.332, 17.038], [1.031, 0.586, 19.529], [6.131, 9.235, 23.134], [9.63, 9.238, 23.122], [4.319, 8.183, 20.458], [2.576, 6.3, 17.884], [6.222, 8.684, 21.031], [4.382, 6.568, 24.233], [2.625, 7.866, 24.603], [9.624, 2.617, 24.614], [7.877, 7.823, 22.644], [9.865, 4.82, 19.416], [5.993, 1.69, 20.144], [9.632, 5.428, 24.656], [4.381, 5.097, 22.843], [7.669, 1.471, 14.359], [9.632, 7.868, 24.593], [4.543, 3.176, 20.37], [4.378, 2.569, 22.653], [2.63, 9.234, 23.128], [6.77, 6.186, 17.164], [3.136, 2.568, 14.891], [9.166, 6.573, 20.258], [4.98, 3.781, 18.509], [7.13, 8.019, 16.421], [9.633, 0.173, 24.654], [6.132, 5.421, 24.657], [9.132, 7.721, 16.649], [3.939, 6.663, 19.329], [7.744, 2.626, 20.485], [2.627, 0.171, 24.657], [9.814, 1.856, 15.704], [7.881, 5.1, 22.841], [0.884, 7.822, 22.64], [6.128, 2.614, 24.607], [9.63, 3.985, 23.137], [6.225, 4.026, 21.079], [7.751, 1.235, 16.916], [3.829, 8.565, 16.5], [7.435, 8.786, 18.483], [2.522, 4.461, 17.387], [2.14, 0.644, 14.781], [6.33, 6.847, 13.183], [6.31, 0.279, 18.475], [5.212, 3.767, 15.939], [10.484, 8.279, 17.108], [8.296, 2.021, 15.698], [10.154, 1.054, 17.853], [5.297, 8.947, 16.852], [5.667, 5.518, 12.972], [0.261, 9.658, 16.508], [3.325, 9.415, 15.363], [2.9, 8.822, 17.745], [4.756, 3.656, 13.833], [5.695, 7.916, 12.2], [4.522, 9.834, 19.452], [7.879, 3.489, 15.876], [3.742, 7.044, 16.317], [0.99, 7.158, 16.843], [10.457, 8.546, 18.659], [6.283, 7.262, 14.626], [7.558, 9.476, 15.047]]}, "structure_after_r2SCAN": {"cell_angstrom": [10.5, 10.5, 30.0], "elements": "O Si O O O Si Si Si Si O O Si O O Si O O Si O O O Si O O O O O Si Si Si O O O O O Si O Si O Si O O O Si Si O O O Si Si O O Si O Si O O O O O O Si O O Si O O O O O O Si Hf O O Hf O Hf O Hf O O Hf O Hf O O O O O Hf Hf Hf O O Hf O O O Hf O Hf O Hf O O O O Hf Hf Hf Hf O Hf O O O Hf O O O O O Hf O Hf O O O O Hf O O O O Hf O O O O O Hf O O P O O Gd P Gd O P P Gd O O O O O Gd O O O O O O O O", "tags": "000101101000011110101101111000110100010111000001100111101000011001010111222211211122221111112221221122221111221112222112212122111112211121222211111111111111111111111111", "positions_angstrom": [[9.705, 2.914, 5.417], [5.353, 4.503, 6.828], [2.316, 9.972, 5.942], [6.232, 3.596, 10.619], [0.91, 6.389, 7.758], [9.181, 6.231, 11.952], [6.252, 9.278, 11.326], [0.956, 6.766, 6.159], [1.533, 7.151, 11.776], [6.154, 0.969, 8.024], [7.594, 1.298, 5.855], [10.492, 2.656, 8.568], [0.578, 3.699, 7.472], [7.435, 8.677, 10.36], [4.981, 2.662, 11.078], [1.497, 7.251, 10.15], [2.27, 10.166, 10.325], [9.18, 1.547, 6.194], [5.313, 10.002, 10.214], [6.654, 5.392, 6.449], [1.17, 3.545, 11.743], [2.405, 10.047, 11.952], [1.204, 1.643, 8.946], [1.057, 0.332, 12.594], [7.891, 6.813, 12.75], [5.432, 2.1, 12.474], [9.266, 4.624, 12.13], [7.882, 5.614, 7.454], [3.874, 9.891, 6.479], [2.011, 6.292, 8.944], [0.052, 6.94, 12.418], [6.388, 6.258, 10.064], [5.508, 2.968, 6.311], [2.419, 5.822, 12.112], [10.183, 0.298, 5.844], [0.75, 9.684, 6.407], [4.953, 0.424, 5.776], [7.676, 7.225, 9.714], [9.308, 1.839, 7.792], [2.379, 4.468, 11.212], [10.201, 10.484, 10.39], [3.761, 3.714, 11.498], [0.666, 5.363, 5.335], [6.073, 1.426, 6.458], [3.725, 6.947, 6.641], [9.153, 5.271, 6.61], [5.13, 4.514, 8.449], [2.213, 4.835, 9.636], [10.078, 3.405, 11.452], [10.303, 4.247, 6.151], [4.221, 5.457, 6.184], [9.906, 3.414, 9.849], [1.009, 0.075, 9.387], [9.161, 10.081, 12.91], [6.322, 4.726, 9.521], [3.804, 10.355, 8.043], [9.578, 1.996, 12.029], [2.442, 7.147, 5.705], [4.506, 8.368, 6.404], [0.769, 9.697, 8.041], [0.193, 8.203, 5.942], [7.794, 10.405, 13.737], [6.721, 10.236, 12.527], [7.91, 7.113, 8.105], [4.909, 0.551, 8.992], [2.19, 8.477, 12.355], [7.689, 4.542, 8.675], [4.405, 1.844, 9.81], [3.37, 6.848, 8.237], [3.501, 0.208, 12.837], [8.999, 6.585, 10.39], [10.073, 0.459, 11.947], [1.14, 6.596, 23.982], [1.132, 2.593, 22.414], [1.14, 5.119, 22.598], [4.638, 1.342, 23.994], [8.33, 3.997, 18.639], [0.89, 7.864, 20.188], [2.889, 5.445, 24.414], [1.524, 2.428, 20.278], [4.675, 1.105, 17.442], [8.775, 1.151, 19.346], [6.387, 4.005, 22.888], [6.39, 0.193, 24.42], [1.136, 1.338, 23.994], [8.136, 10.372, 22.6], [1.308, 6.151, 19.188], [2.883, 3.902, 20.812], [0.653, 3.159, 18.648], [2.664, 8.763, 20.64], [3.789, 2.802, 16.756], [3.118, 0.216, 18.498], [8.138, 6.594, 23.984], [4.634, 7.842, 22.406], [1.138, 10.374, 22.592], [6.847, 4.25, 17.124], [2.886, 2.635, 24.368], [8.133, 2.595, 22.408], [9.871, 9.096, 20.78], [8.263, 8.157, 20.144], [6.39, 7.884, 24.362], [8.137, 1.343, 23.992], [4.639, 10.37, 22.605], [2.888, 4.003, 22.892], [9.932, 3.755, 20.791], [3.386, 1.825, 19.685], [2.185, 1.272, 16.988], [1.276, 0.601, 19.466], [6.388, 9.256, 22.89], [9.887, 9.259, 22.878], [4.565, 8.153, 20.259], [2.842, 6.28, 17.698], [6.461, 8.69, 20.808], [4.638, 6.589, 23.989], [2.882, 7.887, 24.359], [9.88, 2.639, 24.37], [8.134, 7.844, 22.399], [10.114, 4.82, 19.156], [6.241, 1.728, 19.983], [9.889, 5.45, 24.412], [4.637, 5.118, 22.599], [7.82, 1.491, 14.266], [9.888, 7.89, 24.349], [4.797, 3.211, 20.175], [4.634, 2.591, 22.409], [2.886, 9.256, 22.884], [7.041, 6.121, 16.962], [3.238, 2.534, 14.856], [9.437, 6.572, 20.002], [5.252, 3.749, 18.324], [7.385, 7.989, 16.334], [9.889, 0.195, 24.41], [6.388, 5.443, 24.412], [9.411, 7.738, 16.429], [4.208, 6.63, 19.139], [7.988, 2.657, 20.277], [2.883, 0.193, 24.413], [10.027, 1.794, 15.517], [8.137, 5.122, 22.597], [1.14, 7.844, 22.395], [6.385, 2.636, 24.363], [9.886, 4.007, 22.893], [6.487, 4.076, 20.853], [7.968, 1.386, 16.815], [4.108, 8.545, 16.385], [7.748, 8.75, 18.315], [2.792, 4.449, 17.235], [2.227, 0.558, 14.75], [6.36, 6.899, 13.157], [6.541, 0.256, 18.333], [5.462, 3.592, 15.819], [10.79, 8.266, 16.821], [8.528, 2.066, 15.545], [10.38, 0.968, 17.718], [5.558, 8.876, 16.828], [5.689, 5.58, 12.972], [0.585, 9.609, 16.146], [3.643, 9.428, 15.27], [3.155, 8.778, 17.622], [4.811, 3.66, 13.77], [5.706, 7.941, 12.169], [4.745, 9.855, 19.356], [8.183, 3.553, 15.658], [3.997, 7.032, 16.158], [1.267, 7.123, 16.597], [10.807, 8.635, 18.362], [6.374, 7.373, 14.572], [7.723, 9.534, 15.057]]}, "run_times": ["melt and quench of 2 cells with the learned potential PET-MAD, 64 runs (168 atoms): 2,026 to 5,715 s each on 4 vCPUs (AMD EPYC, Intel Xeon).", "r²SCAN relaxation in VASP, 127 runs (168 atoms): 1,042 to 12,945 s each on 16 vCPUs (AMD EPYC, Intel Xeon).", "HSE06 single point in VASP, 4 runs (168 atoms): 2,112 to 3,821 s each on 16 vCPUs (AMD EPYC)."]}